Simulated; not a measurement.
{"formula": "TiCuGa", "space_group": "P-6m2", "property": "orbital make-up of the electronic states", "method": {"name": "r²SCAN, with Löwdin's projections of the states", "program": "our DFT code", "known_error": "In our tests on 61 crystals, our DFT code and VASP agreed within 0.05 eV on a centre and 1 point on a share nine times in ten, but another choice of orbitals often changes a share by 10 to 60% of itself, and typically moves a centre by 0.1 eV, or by 0.3 for an early metal's d and 0.7 for a metal's p."}, "notes": ["Our DFT code projects the states on free atoms' orbitals, made orthogonal by Löwdin's method, and our own script averages over energy, so counts and shares are approximate.", "A shell's centre is the mean energy of the middle 80% of its filled states, over all its element's atoms, and its marks are the means around their 10% and 90% points. Its count includes its share of the bonds, so a formally empty shell has one too.", "Energies are from the Fermi level, and states are counted down to −12 eV, or −17 for Ti 3d, Ga 4s and Ga 4p. A shell may have gaps between its marks, so its centre is a mean and needn't be a level. Weight in a distant band can pull a mark far out, and the centre too.", "Densities of states are of both spins, and are converged to about 5%, except beside narrow peaks and in dips. Those at the Fermi level are averaged over about 0.1 eV, so beside a steep edge they take in its tail.", "The rest of the states lies in shells that aren't named, such as most elements' outer s, or in no orbital, as between the atoms. Most metals' empty p shells aren't projected on, so their neighbours' counts and shares take in part of that weight."], "caution": "The crystal's structure or ground state is in some doubt; see the notes after the results.", "values": {"filled_shells": {"Ti 3d": {"electrons_per_atom": 2.9, "centre_eV": -1.7, "lower_mark_eV": -4.9, "upper_mark_eV": -0.2}, "Cu 3d": {"electrons_per_atom": 9.7, "centre_eV": -3.53, "lower_mark_eV": -4.3, "upper_mark_eV": -2.5}, "Ga 4s": {"electrons_per_atom": 1.2, "centre_eV": -7.01, "lower_mark_eV": -9.2, "upper_mark_eV": -2.6}, "Ga 4p": {"electrons_per_atom": 2.7, "centre_eV": -3.09, "lower_mark_eV": -6.6, "upper_mark_eV": -0.9}}, "states_at_the_fermi_level_per_eV_per_atom": 0.62, "mean_states_per_eV_per_atom_in_ranges_from_the_fermi_level": {"−1.5 to 0 eV": 0.63, "−0.3 to 0 eV": 0.56, "0 to 0.3 eV": 0.61, "0 to 1.5 eV": 0.78}, "shares_at_the_fermi_level_percent": {"Ti 3d": 73, "Ga 4p": 9, "Cu 3d": 8, "Ga 4s": 1, "the rest": 10}, "states_at_the_fermi_level_per_eV_per_atom_of_its_element": {"Ti 3d": 1.36, "Cu 3d": 0.15, "Ga 4s": 0.011, "Ga 4p": 0.17}}, "structure": {"cell": {"a": 4.146, "c": 2.897}, "sites": [["Ti", "1a", 0, 0, 0], ["Cu", "1d", "1/3", "2/3", 0.5], ["Ga", "1f", "2/3", "1/3", 0.5]], "relaxed_in": "r²SCAN", "starting_structure": "a calculated one from the Alexandria database"}, "ground_state": {"method": "r²SCAN", "program": "our DFT code", "energy_above_hull_meV_per_atom": 8, "magnetic_order": "antiferromagnetic"}, "notes_on_the_results": {"notes": ["Within 1.5 eV of the Fermi level the density of states, per eV and atom and averaged over about 0.1 eV, is highest (1.24) at +1.20 eV. Within 1.5 eV of the Fermi level it is lowest (0.51) at +0.60 eV.", "The remaining notes are on the crystal's structure and ground state.", "The crystal lies 8 meV per atom above another structure of this formula, one built by analogy with a form of HfCuGa, in space group P6_3/mmc.", "DFT often gives a metal weak moments that the real one lacks, so this one's may not be real."]}, "run_times": {"this_property": ["Our DFT code, r²SCAN single point with density of states (6 atoms, 540 k-points, 3,312-point k-mesh for the density of states, spin-polarised): 35 s on 16 vCPUs (AMD EPYC)."]}}